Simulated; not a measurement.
{"formula": "PtSnSe4", "space_group": "P2/m", "property": "Seebeck coefficient against doping and temperature", "of": {"carriers": "holes"}, "method": {"name": "Boltzmann equation at a constant relaxation time, on HSE06's bands with spin–orbit coupling, as our own script fitted them to its levels and r²SCAN's", "program": "The DFT code and BoltzTraP2 26.3.1", "known_error": "In our tests on 16 doped crystals with gaps under 1 eV in r²SCAN, it missed 66 measured coefficients by 20 μV/K in the median, and nine in ten by under 70."}, "notes": ["BoltzTraP2 interpolated the bands from 605 k-points that symmetry leaves distinct, and misses further points near the edges by about 1 meV.", "Each mass is that of one parabolic band with as many holes and the same conductivity or Seebeck coefficient. Those are of the holes alone, and count the undoped crystal's own among them.", "The values without an axis are for grains of all orientations side by side. In so low a symmetry the axes are the conductivity's principal ones, which are found anew at each doping and temperature.", "While one sign of carrier conducts, the coefficient depends on how the relaxation time changes with energy, and not on its length. The second set of values has scattering in proportion to the density of states, which in doped crystals missed measurements by more, nearly always falling short, and sometimes had the wrong sign.", "The highest power factor is sought among the dopings of 10¹⁷ to 10²¹ per cm³ that give the coefficient the carriers' own sign, and leave the Fermi level within 0.5 eV of the gap.", "Doping only moves the Fermi level in the static crystal's bands, which is crude at 10²¹ per cm³. Phonon drag and polarons are left out, and whether the crystal can be so doped or so heated isn't calculated."], "caution": "Some of these results are doubtful; see the notes after them.", "structure": {"cell": {"a": 6.519, "b": 3.78, "c": 5.784, "beta": 91.2}, "sites": [["Pt", "1a", 0, 0, 0], ["Sn", "1e", 0.5, 0.5, 0], ["Se", "2m", 0.3171, 0, 0.2601], ["Se", "2n", 0.1432, 0.5, 0.763]], "relaxed_in": "r²SCAN+rVV10", "starting_structure": "a calculated one from the Open Quantum Materials Database"}, "values": {"net_doping_per_cm3": [1e+18, 1e+19, 1e+20, 1e+21], "seebeck_coefficient_microvolt_per_K": {"300 K": [430, 237, 83, 21], "600 K": [524, 329, 152, 44], "900 K": [295, 381, 203, 70]}, "seebeck_coefficient_with_scattering_by_density_of_states_microvolt_per_K": {"300 K": [377, 189, 46, 2], "600 K": [466, 270, 95, 1], "900 K": [448, 320, 136, 7]}, "seebeck_coefficient_by_axis_microvolt_per_K": {"best conducting": {"300 K": [424, 232, 78, 14], "600 K": [516, 320, 144, 30], "900 K": [354, 371, 190, 49]}, "second": {"300 K": [431, 238, 80, 39], "600 K": [516, 322, 196, 76], "900 K": [54, 440, 258, 111]}, "third": {"300 K": [473, 279, 111, 6], "600 K": [576, 380, 141, 20], "900 K": [325, 356, 184, 45]}}, "conductivity_over_relaxation_time_1e18_per_ohm_m_s": {"300 K": [0.069, 0.67, 5.9, 37], "600 K": [0.06, 0.59, 5.4, 35], "900 K": [0.097, 0.53, 4.9, 33]}, "conductivity_over_relaxation_time_by_axis_1e18_per_ohm_m_s": {"best conducting": {"300 K": [0.16, 1.5, 12, 64], "600 K": [0.13, 1.3, 11, 60], "900 K": [0.19, 1.1, 9.8, 55]}, "second": {"300 K": [0.031, 0.31, 2.7, 36], "600 K": [0.027, 0.27, 2.7, 35], "900 K": [0.052, 0.28, 3.0, 34]}, "third": {"300 K": [0.019, 0.2, 2.5, 11], "600 K": [0.024, 0.24, 2.4, 11], "900 K": [0.051, 0.23, 2.0, 10]}}, "undoped_seebeck_coefficient_microvolt_per_K": {"600 K": 93, "900 K": 37}, "undoped_seebeck_coefficient_with_scattering_by_density_of_states_microvolt_per_K": {"600 K": 654, "900 K": 428}, "undoped_seebeck_coefficient_by_axis_microvolt_per_K": {"best conducting": {"600 K": 250, "900 K": 148}, "second": {"600 K": -276, "900 K": -263}, "third": {"600 K": -13, "900 K": 41}}, "undoped_conductivity_over_relaxation_time_1e18_per_ohm_m_s": {"600 K": 0.0027, "900 K": 0.077}, "undoped_conductivity_over_relaxation_time_by_axis_1e18_per_ohm_m_s": {"best conducting": {"600 K": 0.0052, "900 K": 0.14}, "second": {"600 K": 0.0018, "900 K": 0.052}, "third": {"600 K": 0.0012, "900 K": 0.041}}, "undoped_carriers_of_each_sign_per_cm3": {"600 K": 2.7e+16, "900 K": 8.5e+17}, "fermi_level_below_the_valence_band_top_eV": {"300 K": [-0.07, 0.0, 0.11, 0.41], "600 K": [-0.19, -0.07, 0.09, 0.4], "900 K": [-0.31, -0.16, 0.05, 0.38]}, "conductivity_mass_in_electron_masses": {"300 K": [0.41, 0.42, 0.48, 0.76], "600 K": [0.47, 0.47, 0.52, 0.8], "900 K": [0.53, 0.54, 0.57, 0.85]}, "seebeck_mass_in_electron_masses": {"300 K": [0.61, 0.61, 0.63, 0.7], "600 K": [0.64, 0.64, 0.67, 0.74], "900 K": [0.68, 0.68, 0.71, 0.8]}, "highest_power_factor_over_relaxation_time_1e10_W_per_m_K2_s": {"300 K": 4.6, "600 K": 13, "900 K": 22}, "doping_at_that_power_factor_per_cm3": {"300 K": 3e+19, "600 K": 2e+20, "900 K": 3e+20}, "seebeck_coefficient_at_that_power_factor_microvolt_per_K": {"300 K": 145, "600 K": 127, "900 K": 141}, "gap_of_these_bands_eV": 0.86}, "ground_state": {"method": "r²SCAN+rVV10", "program": "dft", "energy_above_hull_meV_per_atom": 13, "magnetic_order": "none"}, "notes_on_the_results": {"notes": ["The bands are r²SCAN's, corrected by a fit to HSE06's own levels at 57 k-points. Near the edges the fit misses a point that is left out of it by about 6 meV, on average.", "The bands have a gap of 0.86 eV, against a gap of 0.54 eV in r²SCAN with spin–orbit coupling. HSE06 was made self-consistent on a thin k-mesh, which can widen a narrow gap by about 0.05 eV.", "Within 0.3 eV of their top, the valence bands have maxima at Γ (one valley).", "The undoped crystal's own electrons and holes change the coefficient by 10 μV/K or more up to 10¹⁸ per cm³ at 900 K, and the second set's often at heavier doping and lower temperature too. Those values hang on the gap, and on giving electrons and holes the same relaxation time.", "The undoped values hang on the gap, and the coefficient above all on the assumption that electrons and holes have the same relaxation time. At 600 K they hold only for a perfect crystal, since a real one's defects can outnumber so few carriers. At 300 K the gap is too wide for the sums to give them.", "The remaining notes are on the crystal's structure and ground state.", "The crystal's relaxation moved far from the starting structure.", "The crystal lies 13 meV per atom above another structure of this formula, one from our own calculations in space group P-1.", "At its size, the gap in r²SCAN+rVV10 is typically 20 to 40% too narrow, by our tests, and can be under half the real one."]}, "run_times": {"this_property": ["r²SCAN single point, 2 runs (6 atoms): 7 s (60 k-points) and 14 s (280 k-points) on 4 vCPUs (AMD EPYC).", "r²SCAN single point with band energies (6 atoms, 168 k-points, bands at 223 k-points): 7 s on 16 vCPUs (AMD EPYC).", "r²SCAN single point with band energies, 3 runs (6 atoms, 168 k-points): from 11 s (bands at 45 k-points) to 12 s (bands at 17 k-points) on 4 vCPUs (AMD EPYC), summing to 34 s.", "r²SCAN+SOC single point with band energies, 9 runs (6 atoms, 144 k-points): from 12 s (bands at 13 k-points) to 36 s (bands at 101 k-points) on 16 vCPUs (Intel Xeon), summing to 3.6 min.", "Gaussian-process model of a hybrid's correction to the bands, 4 runs: 1 s each on 4 vCPUs (Intel Xeon), summing to 4 s.", "HSE06+SOC single point with band energies, 3 runs (6 atoms, 45 k-points, light settings): from 54 s to 97 s (both of those: bands at 12 k-points) on 16 vCPUs (Intel Xeon), summing to 4.1 min.", "BoltzTraP2, band interpolation and Boltzmann transport (6 atoms, 7 bands, 605 irreducible k-points): 6 s on 4 vCPUs (Intel Xeon).", "BoltzTraP2, band interpolation and search for valleys (6 atoms, 7 bands, 605 irreducible k-points): 4 s on 4 vCPUs (Intel Xeon).", "Together these used 2.2 vCPU-hours."]}}